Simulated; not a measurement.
{"formula": "C10H10N4O8U", "space_group": "P-1", "property": "band gap", "method": {"name": "HSE06, without phonons or spin–orbit coupling, but for the values that name the coupling", "program": "dft", "known_error": "In our tests on crystals of molecules or rare-gas atoms, HSE06's gap was 2 to 4.6 eV narrower than our G₀W₀'s and 3.8 narrower than one measured band gap, though 0.3 above one edge of absorption."}, "notes": ["The change that spin–orbit coupling makes to the gap is from HSE06 made self-consistent with it.", "HSE06's band edges weren't searched for again with the coupling, so its gap with that may really be narrower.", "Coordinates of k are in the reciprocal axes of the conventional cell."], "caution": "The crystal's structure or ground state is in some doubt; see the notes after the results.", "values": {"band_gap_eV": 4.06, "gap_type": "direct", "valence_top_at": "zone-boundary point k = (0.5, 0.5, 0)", "conduction_bottom_at": "zone-boundary point k = (0.5, 0.5, 0)", "least_direct_gap_eV": 4.06, "band_gap_with_spin_orbit_eV": 3.89, "gap_type_with_spin_orbit": "indirect, but nearly direct", "least_direct_gap_with_spin_orbit_eV": 3.9}, "structure": {"cell": {"a": 7.812, "b": 7.732, "c": 11.814, "alpha": 84.42, "beta": 75.73, "gamma": 88.34}, "sites": [["U", "2i", 0.1197, 0.1972, 0.2456], ["C", "2i", 0.0154, 0.5627, 0.3672], ["C", "2i", 0.0959, 0.8155, 0.1001], ["C", "2i", 0.1639, 0.6812, 0.031], ["C", "2i", 0.2095, 0.5685, 0.3589], ["C", "2i", 0.2843, 0.6987, 0.4043], ["C", "2i", 0.3739, 0.8652, 0.118], ["C", "2i", 0.4384, 0.7267, 0.0527], ["C", "2i", 0.4451, 0.4247, 0.6586], ["C", "2i", 0.4803, 0.4432, 0.2973], ["C", "2i", 0.4932, 0.9807, 0.158], ["O", "2i", 0.0309, 0.5599, 0.6854], ["O", "2i", 0.0853, 0.3316, 0.5793], ["O", "2i", 0.0846, 0.0943, 0.3898], ["O", "2i", 0.1495, 0.2902, 0.0982], ["O", "2i", 0.1609, 0.905, 0.7479], ["O", "2i", 0.3186, 0.0464, 0.548], ["O", "2i", 0.3455, 0.0486, 0.8668], ["O", "2i", 0.4162, 0.1064, 0.2129], ["N", "2i", 0.202, 0.9082, 0.1433], ["N", "2i", 0.307, 0.4406, 0.3056], ["N", "2i", 0.3333, 0.6353, 0.0078], ["N", "2i", 0.4578, 0.7023, 0.3949], ["H", "2i", 0.0435, 0.1519, 0.8809], ["H", "2i", 0.077, 0.6111, -0.0066], ["H", "2i", 0.2029, 0.8009, 0.4474], ["H", "2i", 0.2269, 0.9606, 0.6665], ["H", "2i", 0.2296, 0.9418, 0.8026], ["H", "2i", 0.2286, 0.1266, 0.5306], ["H", "2i", 0.3043, 0.4231, 0.6654], ["H", "2i", 0.4124, 0.121, 0.5586], ["H", "2i", 0.4229, 0.3083, 0.965], ["H", "2i", 0.4406, 0.661, 0.7444]], "relaxed_in": "r²SCAN+rVV10", "starting_structure": "a measured one from the Crystallography Open Database"}, "ground_state": {"method": "r²SCAN+rVV10", "program": "dft", "energy_above_hull_meV_per_atom": 213, "band_gap_eV": 2.33, "band_gap_with_spin_orbit_eV": 2.15, "magnetic_order": "none"}, "notes_on_the_results": {"notes": ["The valence bands are as high at the zone-boundary point k = (0.5, 0.5, 0.5), to within 0.01 eV.", "The conduction bands are as low at the zone-boundary point k = (0, 0, 0.5), to within 0.01 eV.", "A uranyl group also absorbs light from about 2.5 eV (Skrodzki et al., 2018, Sci. Rep. 8, 11629), by an excitation within the group, which a band gap leaves out.", "The remaining notes are on the crystal's structure and ground state.", "Its volume ends 6% smaller than in the measured structure from which it began. The calculation leaves out thermal and zero-point expansion.", "The ground state's band edges weren't searched for again with spin–orbit coupling, so its gap with that may be too wide."]}, "run_times": {"this_property": ["HSE06 single point with band energies, 2 runs (66 atoms): 5.0 min (8 k-points, bands at 4 k-points) and 7.8 min (18 k-points, bands at 7 k-points) on 32 vCPUs (Intel Xeon).", "HSE06+SOC single point with band energies (66 atoms, 8 k-points, bands at 4 k-points): 25 min on 32 vCPUs (Intel Xeon).", "Together these used 20 vCPU-hours."]}}